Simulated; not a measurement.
{"formula": "VFeNi2", "space_group": "P4/mmm", "property": "optical response and colour of a metal", "method": {"name": "r²SCAN", "program": "dft", "known_error": "In our tests on 21 metals, its reflectance near 633 nm missed the measured one by 4 percentage points in the median, but by 19 to 28 in copper, TiN and AuAl₂, and in an earlier test by 38 in VN."}, "notes": ["The spectrum is that of independent particles, without local fields or spin–orbit coupling. The free electrons' damping isn't calculated, but taken as 0.1 eV. The transitions between bands are smeared by 0.1 eV, and their lifetimes, which would smooth peaks and dips, are left out.", "A reflectance is a flat surface's at normal incidence, and the colour is that of its mirror reflection in daylight. They and ε are means over polarisations. The film is free-standing and has that mean ε, and the sunlight is AM1.5G. The sphere is far smaller than the wavelength, and a value for a range is a mean over photon energy.", "These are the figures of the magnetic order that is given, and can change much with that order. The plasma energy and colour can be far off if the moments are false.", "The lowest plasmon is taken as the first energy at which ε₁ rises through zero with an ε₂ under 2, or under 5 if that zero is sharp. The strongest peak of energy loss can lie far higher. Over 8 eV ε₁ often grazes zero, so the plasmon can be many eV wide, and another zero could have counted. Its energy hasn't been tested against measurement.", "The remaining notes are on the crystal's structure and ground state.", "r²SCAN puts the magnetic metals Cr, Fe and Co too low in energy beside many of their compounds, so one that has been made can seem unstable, most of all where that element is among its competing phases.", "r²SCAN can give a metal moments that are too large, or that the real one lacks, and can choose the wrong order."], "values": {"unscreened_plasma_energy_of_free_electrons_eV": 3.31, "least_unscreened_plasma_energy_over_polarisations_eV": 3.16, "polarisation_of_plasmon_and_onset": "along c", "lowest_plasmon_eV": 10.97, "interband_onset_eV": null, "reflectance_percent": {"450 nm": 63, "550 nm": 67, "633 nm": 65, "650 nm": 66}, "permittivity_at_633_nm": {"ε1": 0.65, "ε2": 44}, "interband_ε2": {"0.5 eV": 66, "0.75 eV": 37, "1 eV": 34, "1.25 eV": 41, "1.5 eV": 44, "2 eV": 43, "3 eV": 23, "5 eV": 7.1}, "colour_CIELAB": {"L*": 85, "a*": -3, "b*": 2, "C*": 3}, "sunlight_absorbed_by_an_opaque_piece_percent": 36, "daylight_through_a_10_nm_film_percent": 9, "width_of_hyperbolic_range_eV": 0.0, "absorption_of_a_small_sphere_in_water_um2_per_um3": {"400 to 700 nm": 8.5, "700 to 1350 nm": 2.5}, "mean_interband_ε2_from_800_to_2500_nm": 41}, "structure": {"cell": {"a": 3.521, "c": 3.659}, "sites": [["V", "1a", 0, 0, 0], ["Fe", "1c", 0.5, 0.5, 0], ["Ni", "2e", 0, 0.5, 0.5]], "relaxed_in": "r²SCAN", "starting_structure": "a calculated one from the Alexandria database"}, "ground_state": {"method": "r²SCAN", "program": "dft", "energy_above_hull_meV_per_atom": 38, "magnetic_order": "ferrimagnetic"}, "notes_on_the_results": {"notes": ["The free electrons' plasma energy is 3.31 eV (3.2 across c and 3.6 along c). The plasmon is given for light polarised along c, where the crystal conducts best. That polarisation's ε₁ first rises through zero at 0.62 eV, but with an ε₂ of 39 that is too damped to count as a plasmon. The lowest zero that is sharp, or has little loss, is the plasmon at 10.97 eV.", "Up to 8 eV, the mean ε₂ of the transitions between bands has a local peak of 49 at 1.7 eV. For light polarised along c, the ε₂ of the transitions between bands is already over 1 at 0.3 eV, the lowest energy that is looked at, so no onset is given. A clear window, in which it stays under 1 just above the plasmon, is looked for only where the plasmon lies under 5 eV.", "At 633 nm, by axis, ε is −2.5 + 43i across c and 7.0 + 44i along c. Depending on the polarisation, it reflects 66% across c and 64% along c, a contrast of 2 points.", "The absorption of a small sphere of it in water has no strong, clear peak between 0.5 and 5 eV, but rises to 72 μm² per μm³ by 5 eV. The sphere's plasmon needs ε₁ near −3.5 and a small ε₂.", "From 1.86 eV to 2.22 eV, ε₁ is negative for one polarisation and positive for another, and that is the widest of several such stretches. But to count as hyperbolic it has to be larger in size than ε₂ in both, and no such range is 0.05 eV wide. Within that stretch it comes nearest at 2.10 eV, where ε is −3.6 + 42i across c and 3.6 + 43i along c."]}, "run_times": {"this_property": ["r²SCAN single point with independent-particle optics (4 atoms, 4,608 k-points, 2,304-point k-mesh for the optics, 71 bands, k·p interpolation between the k-points, spin-polarised): 1.9 min on 4 vCPUs (AMD EPYC)."]}}